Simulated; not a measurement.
{"formula": "RbNaGa2H8", "space_group": "R-3", "property": "effective masses", "method": {"name": "r²SCAN without spin–orbit coupling or phonons, as the bare bands' conductivity masses, averaged over each edge's carriers at 300 K", "program": "The DFT code and BoltzTraP2 26.3.1", "known_error": "In our tests against HSE06 with spin–orbit coupling, r²SCAN's mean masses were 8% off for the electrons of 12 semiconductors and 13% off for the holes of nine, which were mostly too light."}, "notes": ["A carrier's mass is the harmonic mean over directions.", "The distance to the next band is the least at one k-point, among the states within 0.1 eV of the edge.", "Coordinates of k are in the reciprocal axes of the conventional cell.", "The remaining notes are on the crystal's structure and ground state.", "The gap in r²SCAN is typically 20 to 30% too narrow, by our tests."], "values": {"electron_mass_mₑ": 0.67, "electron_masses_by_direction_mₑ": {"in the ab plane": 0.59, "along c": 0.95}, "electron_density_of_states_mass_mₑ": 2.6, "effective_density_of_conduction_states_at_300_K_per_cm3": 1.1e+20, "conduction_bottom_at": "zone-boundary point k = (0, 0.5, 1)", "distance_to_the_next_conduction_band_eV": 0.46, "hole_mass_mₑ": 2.7, "hole_masses_by_direction_mₑ": {"in the ab plane": 2.5, "along c": 3.1}, "hole_density_of_states_mass_mₑ": 7.2, "effective_density_of_valence_states_at_300_K_per_cm3": 4.8e+20, "valence_top_at": "near k = (0, 0.17, 0.33)", "distance_to_the_next_valence_band_eV": 0.03}, "structure": {"cell": {"a": 5.15, "c": 23.799}, "sites": [["Rb", "3a", 0, 0, 0], ["Na", "3b", 0, 0, 0.5], ["Ga", "6c", 0, 0, 0.2453], ["H", "6c", 0, 0, 0.3122], ["H", "18f", 0.0088, 0.2968, 0.775]], "relaxed_in": "r²SCAN", "starting_structure": "a calculated one from the Alexandria database"}, "ground_state": {"method": "r²SCAN", "program": "dft", "energy_above_hull_meV_per_atom": 5, "magnetic_order": "none"}, "run_times": {"this_property": ["r²SCAN single point with band energies, 2 runs (12 atoms, 49 k-points): 4 s (bands at 2 k-points) and 16 s (bands at 56 k-points) on 4 vCPUs.", "r²SCAN single point with band energies, 4 runs (12 atoms, 49 k-points): from 5 s (bands at 266 k-points) to 11 s (bands at 320 k-points) on 16 vCPUs (Intel Xeon), summing to 35 s.", "BoltzTraP2, band interpolation and Boltzmann transport (12 atoms, 7 bands, 568 irreducible k-points): 13 s on 4 vCPUs (AMD EPYC).", "Together these used 12 vCPU-minutes."]}}